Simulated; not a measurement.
{"formula": "Y2Mn3Ge4", "space_group": "Cmce", "property": "Bader charges", "method": {"name": "r²SCAN, with Bader's analysis of the density", "program": "our DFT code", "known_error": "In our tests on over 100 crystals, our DFT code's and VASP's mean charges of an element differed by 0.01 e in the median, and by about 0.3 e at most, in perchlorates, where our DFT code's match a calculation with all the electrons."}, "notes": ["Sites are numbered by element in the order of the structure's list, and are given only where an element's atoms differ by 0.05 e or more.", "A Bader charge is not an oxidation state: in a salt it's usually smaller, and in an alloy it also counts how the atoms share the space.", "Our own script averages the atoms' charges, and gives any maximum of the density on a bond between two like atoms of a non-metal or metalloid to those atoms.", "Electrons between the atoms, as in an electride, count as an atom's unless the density has a maximum there.", "The remaining notes are on the crystal's structure and ground state.", "r²SCAN can give a metal moments that are too large, or that the real one lacks, and can choose the wrong order.", "r²SCAN's large moments on Mn made several metals' volumes over 5% too large in our tests."], "structure": {"cell": {"a": 5.821, "b": 15.117, "c": 7.512}, "sites": [["Y", "8f", 0, 0.1116, 0.4114], ["Mn", "4a", 0, 0, 0], ["Mn", "8e", 0.25, 0.2867, 0.25], ["Ge", "8e", 0.25, 0.4526, 0.25], ["Ge", "8f", 0, 0.1895, 0.0427]], "relaxed_in": "r²SCAN", "starting_structure": "a calculated one from the Alexandria database"}, "values": {"mean_charges_e": {"Y": 1.64, "Mn": 0.44, "Ge": -1.15}, "charges_of_unlike_sites_e": {"Mn1": 0.51, "Mn2": 0.41, "Ge1": -1.09, "Ge2": -1.21}, "mean_basin_volumes_Å3": {"Y": 15.7, "Mn": 13.8, "Ge": 23.1}}, "ground_state": {"method": "r²SCAN", "program": "our DFT code", "energy_above_hull_meV_per_atom": 44, "magnetic_order": "ferrimagnetic"}, "run_times": {"this_property": ["Our DFT code, r²SCAN single point with Bader charges (18 atoms, 320 k-points, spin-polarised): 55 s on 16 vCPUs (AMD EPYC)."]}}